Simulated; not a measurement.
{"material": "Cd on GaAs(001)", "family": "semiconductors under one contact", "design": {"semiconductor": "GaAs", "face": "(001)", "contact": "Cd"}, "name": "Cd on GaAs(001)", "semiconductor": "GaAs", "semiconductor_face": "(001)", "contact": "Cd", "contact_structure": "hcp", "contact_space_group": "P6_3/mmc", "spin": "none, so any magnetic order is left out", "terminating_element": null, "segregated_element": null, "method": "Periodic cells of alternating semiconductor and contact, each with two interfaces and its own orientation of the contact, which takes the strain. The learned potential PET-MAD chose each cell's endings and arrangement. Our DFT code then relaxed all but the semiconductor's middle in r²SCAN (PAW, 480 eV). A barrier joins r²SCAN's Fermi level to the bulk's HSE06 band edges through the electrostatic potential in that middle, with spin–orbit coupling in the valence edge. It and the interface energy are means of the cell's two interfaces. The interface energy is against the bulk semiconductor and the strained contact, whose strain energy is the learned potential's, at the chemical potentials given, and against the pure element for any added atoms. A relaxation has settled once its forces are under 0.12 eV/Å and the next step promises under 0.03 eV, or once they are under 0.35 eV/Å and two steps have gained under 0.03 eV.", "check_against_measurements": {"summary": "The calculated electron barriers were compared with 84 published values, for cleanly laid metals and a few silicides on 16 semiconductors, and their difference between two semiconductors under one contact was 0.42 eV off (root mean square), or 0.38 eV without two partly finished cases. Diamond, SiC, GaN and ZnO were then set aside, as their barriers had been 0.6 to 1.2 eV off in separate checks of changing the contact, and on the other eleven it was 0.30 eV off, against 0.58 eV for predicting none, with barriers that were 0.16 eV too low on average, and nearly 0.4 eV on ZnS, ZnTe and CdTe. The difference between two contacts on one III–V crystal was worse than predicting none, and so was that between two nitrides or other such compounds on Si or Ge. On Ge, counting a later comparison, six of the seven contacts that were calculated under 0.35 eV measure 0.49 to 0.60. The ordered alloys, InAs, GaSb, AlSb, AlP, BP, BAs, BeTe, CdSe, the polar faces of CdS, compound contacts on any of these but Si and Ge, hole barriers, interface energies and the effect of changing the face are unchecked.", "properties": {"electron barrier": {"bar": "missed, with an error in a change of 0.42 eV, against a bar of 0.40 and 1.50 for predicting no change, once two partly finished cases are counted", "least_change_taken_as_resolved": "0.45 eV"}}, "failed": {"a barrier's change between two contacts on one III–V crystal": "an error in a change of 0.22 eV, against a bar of 0.40 and 0.17 for predicting no change", "a barrier's change between two nitrides or other such compounds on Si or Ge": "an error in a change of 0.36 eV, against a bar of 0.40 and 0.26 for predicting no change"}}, "notes": ["arsenic's chemical potential is against its layers as r²SCAN relaxed them, which lie much further apart than in grey arsenic", "every interface is clean and at 0 K; the search lets the outer 3 to 4 Å of each crystal mix, which for a reactive metal can take up most or all of the contact, as that may be only 11 Å thick", "the search is short and can miss the lowest arrangement, and the barriers have no image lowering or band bending", "VASP supplied the band edges' small steps from the k-mesh to the true extrema, and the spin–orbit shift", "the k-mesh is shifted to leave out the zone's centre, so states at a band's very edge aren't sampled; a negative barrier means that the Fermi level lies in the band, and its size is rough"], "caution": "Some of these results are doubtful; see the notes after them.", "electron_barrier_eV": 1.0, "hole_barrier_eV": 0.22, "hse06_band_gap_eV": 1.23, "interface_energy_J_per_m2": 0.58, "values_are": "means over the cells", "cells_without_a_result": 0, "barrier_standard_error_eV": 0.07, "barrier_standard_error_is": "from the 0.14 eV by which such a contact's cells usually scatter", "chemical_potentials_against_the_elements_eV": {"Ga": -0.45, "As": -0.45, "Cd": 0.0}, "cells": [{"contact_face": "(10-10)", "contact_strains_percent": [-1.9, -4.4], "area_angstrom2": 64.3, "formula": "As36Cd40Ga32", "electron_barrier_eV": 1.04, "hole_barrier_eV": 0.19, "interface_energy_J_per_m2": 0.54, "k_mesh": [4, 4, 1], "largest_force_eV_per_angstrom": 0.032, "relaxation_settled": true, "thickest_mixed_layer_angstrom": 0.0, "contact_atoms": 40, "contact_atoms_over_3.6_angstrom_from_the_semiconductors": 32, "structure_from_the_learned_potential": {"lattice_angstrom": [[8.019, 0.0, 0.0], [0.0, 8.019, 0.0], [-3.178, -3.133, 38.574]], "species": ["Cd", "Cd", "Cd", "Cd", "Cd", "Cd", "Cd", "Cd", "Cd", "Cd", "Cd", "Cd", "As", "As", "As", "As", "Ga", "Ga", "Ga", "Ga", "As", "As", "As", "As", "Ga", "Ga", "Ga", "Ga", "As", "As", "As", "As", "Ga", "Ga", "Ga", "Ga", "As", "As", "As", "As", "Ga", "Ga", "Ga", "Ga", "As", "As", "As", "As", "Ga", "Ga", "Ga", "Ga", "As", "As", "As", "As", "Ga", "Ga", "Ga", "Ga", "As", "As", "As", "As", "Ga", "Ga", "Ga", "Ga", "As", "As", "As", "As", "Ga", "Ga", "Ga", "Ga", "As", "As", "As", "As", "Cd", "Cd", "Cd", "Cd", "Cd", "Cd", "Cd", "Cd", "Cd", "Cd", "Cd", "Cd", "Cd", "Cd", "Cd", "Cd", "Cd", "Cd", "Cd", "Cd", "Cd", "Cd", "Cd", "Cd", "Cd", "Cd", "Cd", "Cd"], "cartesian_positions_angstrom": [[7.471, 6.144, -15.251], [3.461, 2.134, -15.251], [5.91, 0.57, -15.216], [1.9, 4.58, -15.217], [6.139, 3.463, -15.231], [2.13, 7.473, -15.231], [4.579, 5.912, -15.164], [0.569, 1.903, -15.164], [0.021, -0.011, -12.972], [4.031, 3.999, -12.972], [4.016, -0.009, -12.966], [8.025, 4.0, -12.966], [4.017, 1.997, -11.352], [8.026, 6.007, -11.352], [4.015, 6.002, -11.345], [0.005, 1.992, -11.344], [2.009, 6.009, -9.939], [2.011, 2.001, -9.94], [6.018, 2.0, -9.938], [6.021, 6.012, -9.94], [2.01, 8.015, -8.507], [6.02, 4.007, -8.508], [2.007, 4.005, -8.507], [6.017, 8.014, -8.506], [4.013, 4.007, -7.095], [0.003, -0.002, -7.094], [8.022, 4.007, -7.092], [4.013, 8.017, -7.092], [4.011, 6.01, -5.667], [4.01, 2.004, -5.667], [8.02, 6.012, -5.667], [8.02, 2.001, -5.666], [6.015, 2.005, -4.253], [6.015, 6.015, -4.253], [2.005, 2.005, -4.253], [2.005, 6.015, -4.253], [6.015, 4.01, -2.835], [6.015, 0.0, -2.835], [2.005, 4.01, -2.835], [2.005, 0.0, -2.835], [0.0, 0.0, -1.418], [0.0, 4.01, -1.418], [4.01, 0.0, -1.418], [4.01, 4.01, -1.418], [0.0, 2.005, 0.0], [0.0, 6.015, 0.0], [4.01, 2.005, 0.0], [4.01, 6.015, 0.0], [2.005, 6.015, 1.418], [2.005, 2.005, 1.418], [6.015, 6.015, 1.418], [6.015, 2.005, 1.418], [2.005, 0.0, 2.835], [2.005, 4.01, 2.835], [6.015, 0.0, 2.835], [6.015, 4.01, 2.835], [4.01, 4.01, 4.253], [4.01, 0.0, 4.253], [8.019, 4.01, 4.253], [8.019, 0.0, 4.253], [4.007, 6.015, 5.668], [4.006, 2.005, 5.669], [8.019, 6.015, 5.666], [8.021, 2.005, 5.667], [2.002, 6.017, 7.095], [6.013, 2.007, 7.093], [6.013, 6.018, 7.094], [2.002, 2.008, 7.098], [2.002, 4.014, 8.511], [6.01, 0.002, 8.508], [2.002, 8.02, 8.51], [6.009, 4.011, 8.507], [-0.006, 4.016, 9.941], [4.006, 4.015, 9.944], [4.005, 0.007, 9.942], [-0.005, 0.005, 9.941], [4.007, 6.02, 11.349], [8.016, 2.01, 11.348], [8.012, 6.02, 11.353], [4.002, 2.01, 11.355], [1.998, 5.996, 12.965], [6.008, 1.986, 12.965], [6.012, 6.002, 12.973], [2.002, 1.992, 12.973], [4.088, 5.444, 15.157], [8.098, 1.434, 15.157], [2.522, 7.89, 15.234], [6.532, 3.88, 15.234], [1.413, 4.106, 15.198], [5.423, 0.096, 15.199], [3.862, 2.541, 15.263], [7.871, 6.55, 15.264], [7.056, 2.149, 17.91], [5.1, 4.192, 17.932], [1.09, 0.182, 17.932], [3.048, 6.159, 17.911], [0.094, 5.091, 17.917], [6.153, 7.138, 17.988], [2.144, 3.129, 17.987], [4.103, 1.081, 17.918], [5.694, 2.687, 20.65], [3.643, 4.641, 20.573], [-0.366, 0.632, 20.573], [1.684, 6.697, 20.65], [6.615, 5.708, 20.642], [4.619, -0.288, 20.642], [0.609, 3.722, 20.641], [2.606, 1.698, 20.642]]}, "structure_relaxed_in_r2scan": {"lattice_angstrom": [[8.019, 0.0, 0.0], [0.0, 8.019, 0.0], [-2.923, -2.918, 38.916]], "species": ["Cd", "Cd", "Cd", "Cd", "Cd", "Cd", "Cd", "Cd", "Cd", "Cd", "Cd", "Cd", "As", "As", "As", "As", "Ga", "Ga", "Ga", "Ga", "As", "As", "As", "As", "Ga", "Ga", "Ga", "Ga", "As", "As", "As", "As", "Ga", "Ga", "Ga", "Ga", "As", "As", "As", "As", "Ga", "Ga", "Ga", "Ga", "As", "As", "As", "As", "Ga", "Ga", "Ga", "Ga", "As", "As", "As", "As", "Ga", "Ga", "Ga", "Ga", "As", "As", "As", "As", "Ga", "Ga", "Ga", "Ga", "As", "As", "As", "As", "Ga", "Ga", "Ga", "Ga", "As", "As", "As", "As", "Cd", "Cd", "Cd", "Cd", "Cd", "Cd", "Cd", "Cd", "Cd", "Cd", "Cd", "Cd", "Cd", "Cd", "Cd", "Cd", "Cd", "Cd", "Cd", "Cd", "Cd", "Cd", "Cd", "Cd", "Cd", "Cd", "Cd", "Cd"], "cartesian_positions_angstrom": [[7.508, 6.16, -15.19], [3.498, 2.15, -15.19], [5.936, 0.588, -15.196], [1.927, 4.598, -15.196], [6.162, 3.49, -15.293], [2.153, 7.5, -15.293], [4.607, 5.942, -15.103], [0.597, 1.932, -15.103], [0.051, -0.008, -12.944], [4.061, 4.001, -12.944], [4.007, 0.004, -12.952], [8.016, 4.014, -12.952], [4.0, 2.002, -11.349], [8.01, 6.012, -11.349], [4.011, 6.013, -11.354], [0.001, 2.003, -11.354], [2.0, 6.005, -9.955], [2.0, 2.003, -9.946], [6.01, 1.995, -9.955], [6.009, 6.013, -9.946], [2.004, 8.013, -8.523], [6.014, 4.003, -8.523], [2.003, 4.007, -8.517], [6.013, 8.016, -8.517], [4.01, 4.006, -7.1], [0.001, -0.004, -7.1], [8.017, 4.007, -7.099], [4.007, 8.017, -7.099], [4.01, 6.012, -5.676], [4.009, 2.002, -5.675], [8.018, 6.012, -5.675], [8.02, 2.002, -5.676], [6.015, 2.005, -4.253], [6.015, 6.015, -4.253], [2.005, 2.005, -4.253], [2.005, 6.015, -4.253], [6.015, 4.01, -2.835], [6.015, 0.0, -2.835], [2.005, 4.01, -2.835], [2.005, 0.0, -2.835], [0.0, 0.0, -1.418], [0.0, 4.01, -1.418], [4.01, 0.0, -1.418], [4.01, 4.01, -1.418], [0.0, 2.005, 0.0], [0.0, 6.015, 0.0], [4.01, 2.005, 0.0], [4.01, 6.015, 0.0], [2.005, 6.015, 1.418], [2.005, 2.005, 1.418], [6.015, 6.015, 1.418], [6.015, 2.005, 1.418], [2.005, 0.0, 2.835], [2.005, 4.01, 2.835], [6.015, 0.0, 2.835], [6.015, 4.01, 2.835], [4.01, 4.01, 4.253], [4.01, 0.0, 4.253], [8.019, 4.01, 4.253], [8.019, 0.0, 4.253], [4.004, 6.014, 5.669], [4.003, 2.005, 5.668], [8.013, 6.015, 5.668], [8.014, 2.004, 5.669], [1.996, 6.013, 7.085], [6.006, 2.004, 7.085], [6.008, 6.009, 7.087], [1.998, 2.0, 7.087], [1.989, 4.006, 8.495], [5.999, -0.003, 8.495], [1.994, 8.015, 8.503], [6.003, 4.005, 8.503], [-0.009, 4.009, 9.926], [3.99, 4.012, 9.916], [4.0, -0.0, 9.926], [-0.019, 0.002, 9.916], [3.982, 6.006, 11.322], [7.992, 1.997, 11.322], [7.986, 6.018, 11.313], [3.976, 2.009, 11.313], [1.96, 5.984, 12.906], [5.97, 1.975, 12.906], [5.991, 5.922, 12.908], [1.981, 1.912, 12.908], [4.002, 5.354, 15.023], [8.012, 1.344, 15.023], [2.452, 7.824, 15.259], [6.461, 3.814, 15.259], [1.342, 4.021, 15.103], [5.351, 0.011, 15.104], [3.804, 2.461, 15.168], [7.813, 6.47, 15.168], [7.083, 2.106, 18.052], [5.041, 4.073, 18.023], [1.032, 0.063, 18.023], [3.074, 6.116, 18.053], [-0.004, 5.048, 17.966], [6.111, 7.151, 18.137], [2.101, 3.141, 18.137], [4.005, 1.038, 17.966], [5.853, 2.889, 20.891], [3.753, 4.787, 20.749], [-0.257, 0.778, 20.749], [1.843, 6.899, 20.891], [6.826, 5.856, 20.843], [4.79, -0.179, 20.836], [0.78, 3.83, 20.835], [2.816, 1.846, 20.843]]}}, {"contact_face": "(0001)", "contact_strains_percent": [1.2, -2.6], "area_angstrom2": 112.5, "formula": "As63Cd60Ga56", "electron_barrier_eV": 0.96, "hole_barrier_eV": 0.26, "interface_energy_J_per_m2": 0.62, "k_mesh": [4, 2, 1], "largest_force_eV_per_angstrom": 0.085, "relaxation_settled": true, "thickest_mixed_layer_angstrom": 0.0, "contact_atoms": 60, "contact_atoms_over_3.6_angstrom_from_the_semiconductors": 45, "structure_from_the_learned_potential": {"lattice_angstrom": [[4.01, 8.019, 0.0], [-12.029, 4.01, 0.0], [1.329, -4.6, 36.614]], "species": ["Cd", "Cd", "Cd", "Cd", "Cd", "Cd", "Cd", "Cd", "Cd", "Cd", "Cd", "Cd", "Cd", "Cd", "Cd", "Cd", "Cd", "Cd", "Cd", "Cd", "Cd", "Cd", "Cd", "As", "As", "As", "As", "As", "As", "As", "Ga", "Ga", "Ga", "Ga", "Ga", "Ga", "Ga", "As", "As", "As", "As", "As", "As", "As", "Ga", "Ga", "Ga", "Ga", "Ga", "Ga", "Ga", "As", "As", "As", "As", "As", "As", "As", "Ga", "Ga", "Ga", "Ga", "Ga", "Ga", "Ga", "As", "As", "As", "As", "As", "As", "As", "Ga", "Ga", "Ga", "Ga", "Ga", "Ga", "Ga", "As", "As", "As", "As", "As", "As", "As", "Ga", "Ga", "Ga", "Ga", "Ga", "Ga", "Ga", "As", "As", "As", "As", "As", "As", "As", "Ga", "Ga", "Ga", "Ga", "Ga", "Ga", "Ga", "As", "As", "As", "As", "As", "As", "As", "Ga", "Ga", "Ga", "Ga", "Ga", "Ga", "Ga", "As", "As", "As", "As", "As", "As", "As", "Ga", "Ga", "Ga", "Ga", "Ga", "Ga", "Ga", "As", "As", "As", "As", "As", "As", "As", "Cd", "Cd", "Cd", "Cd", "Cd", "Cd", "Cd", "Cd", "Cd", "Cd", "Cd", "Cd", "Cd", "Cd", "Cd", "Cd", "Cd", "Cd", "Cd", "Cd", "Cd", "Cd", "Cd", "Cd", "Cd", "Cd", "Cd", "Cd", "Cd", "Cd", "Cd", "Cd", "Cd", "Cd", "Cd", "Cd", "Cd"], "cartesian_positions_angstrom": [[-8.177, 9.141, -15.768], [-3.656, 6.894, -15.683], [-0.757, 7.168, -15.69], [-7.917, 3.976, -15.658], [-3.382, 1.866, -15.407], [-0.41, 2.119, -15.43], [0.939, 4.813, -15.67], [-5.246, 9.361, -15.433], [-5.023, 4.255, -15.382], [-10.841, 3.738, -15.408], [-2.023, 4.553, -15.302], [-9.511, 6.421, -15.259], [2.173, 7.42, -15.259], [-6.572, 6.684, -15.34], [-2.305, 9.584, -15.064], [0.21, 8.07, -12.998], [-7.981, 7.98, -13.031], [-4.014, 8.029, -12.999], [-0.265, 3.968, -12.971], [3.606, 8.093, -12.882], [-3.446, 3.94, -12.872], [-9.452, 3.972, -12.806], [-6.453, 4.002, -12.756], [0.009, 6.023, -11.436], [-4.005, 10.073, -11.416], [-8.011, 5.936, -11.433], [-8.023, 9.991, -11.422], [-4.003, 6.013, -11.401], [-3.982, 1.977, -11.294], [-0.02, 2.035, -11.287], [1.998, 5.981, -9.99], [-1.984, 6.043, -9.984], [-6.034, 10.024, -9.955], [-5.999, 6.002, -9.943], [-6.014, 2.01, -9.909], [-10.012, 6.0, -9.922], [-2.001, 1.999, -9.854], [-6.015, 8.016, -8.529], [-10.015, 8.015, -8.518], [-2.001, 4.044, -8.507], [2.009, 7.976, -8.507], [-2.005, 8.014, -8.51], [-10.025, 3.994, -8.504], [-6.012, 4.015, -8.493], [0.001, 4.011, -7.098], [0.008, 8.013, -7.094], [-8.018, 8.02, -7.1], [-4.01, 8.016, -7.102], [4.002, 8.007, -7.088], [-3.995, 4.02, -7.086], [-8.022, 4.006, -7.086], [-0.0, 2.002, -5.673], [0.001, 6.011, -5.666], [-8.02, 6.015, -5.672], [-8.016, 10.015, -5.665], [-4.008, 2.004, -5.673], [-4.013, 6.021, -5.665], [-4.01, 10.017, -5.671], [-6.015, 10.024, -4.253], [-10.024, 6.015, -4.253], [-6.015, 2.005, -4.253], [-6.015, 6.015, -4.253], [2.005, 6.015, -4.253], [-2.005, 2.005, -4.253], [-2.005, 6.015, -4.253], [-10.024, 4.01, -2.835], [2.005, 4.01, -2.835], [-6.015, 4.01, -2.835], [-6.015, 8.019, -2.835], [2.005, 8.019, -2.835], [-2.005, 4.01, -2.835], [-2.005, 8.019, -2.835], [-4.01, 8.019, -1.418], [-8.019, 4.01, -1.418], [0.0, 8.019, -1.418], [-4.01, 4.01, -1.418], [-8.019, 8.019, -1.418], [0.0, 0.0, -1.418], [0.0, 4.01, -1.418], [-4.01, 10.024, 0.0], [-8.019, 6.015, 0.0], [-4.01, 2.005, 0.0], [-4.01, 6.015, 0.0], [-8.019, 10.024, 0.0], [0.0, 2.005, 0.0], [0.0, 6.015, 0.0], [-2.005, 6.015, 1.418], [-6.015, 2.005, 1.418], [2.005, 6.015, 1.418], [-2.005, 2.005, 1.418], [-6.015, 6.015, 1.418], [-6.015, 10.024, 1.418], [-10.024, 6.015, 1.418], [-2.005, 8.019, 2.835], [-6.015, 4.01, 2.835], [2.005, 8.019, 2.835], [-2.005, 4.01, 2.835], [-6.015, 8.019, 2.835], [-10.024, 4.01, 2.835], [2.005, 4.01, 2.835], [0.0, 4.01, 4.253], [0.0, 8.019, 4.253], [-8.019, 8.019, 4.253], [0.0, 0.0, 4.253], [-4.01, 4.01, 4.253], [-4.01, 8.019, 4.253], [-8.019, 4.01, 4.253], [-0.007, 6.014, 5.669], [-4.004, 2.004, 5.664], [-8.029, 10.026, 5.666], [0.001, 2.005, 5.67], [-4.011, 6.015, 5.666], [-4.01, 10.024, 5.662], [-8.016, 6.014, 5.667], [-6.019, 10.033, 7.081], [-2.001, 10.024, 7.084], [-10.02, 6.015, 7.094], [-6.012, 6.017, 7.097], [-2.013, 6.016, 7.099], [1.993, 6.023, 7.1], [-2.004, 2.001, 7.101], [-10.023, 4.006, 8.501], [-6.021, 8.033, 8.497], [-6.0, 4.003, 8.498], [-2.013, 8.026, 8.505], [-10.019, 8.022, 8.506], [-2.01, 4.008, 8.511], [1.987, 8.02, 8.521], [-8.005, 3.999, 9.915], [-4.023, 8.048, 9.927], [-8.02, 12.015, 9.93], [0.003, 4.01, 9.928], [-8.014, 8.033, 9.942], [-0.029, 8.032, 9.962], [-4.009, 4.001, 9.956], [-4.005, 10.038, 11.355], [-8.005, 6.008, 11.311], [-0.041, 1.998, 11.319], [0.021, 6.004, 11.346], [-4.021, 6.036, 11.321], [-8.002, 10.029, 11.374], [-4.048, 2.006, 11.407], [-10.041, 5.942, 12.852], [-2.003, 5.931, 12.896], [2.016, 6.236, 12.955], [-2.01, 1.745, 12.954], [-6.002, 10.27, 12.97], [-6.014, 5.936, 12.928], [-2.044, 10.024, 13.036], [0.441, 7.755, 15.043], [-3.843, 4.681, 14.919], [3.415, 8.02, 15.022], [-8.3, 7.032, 15.029], [-4.096, 9.832, 15.301], [-9.695, 4.242, 15.283], [-6.768, 4.453, 15.363], [0.772, 2.71, 15.429], [-0.855, 5.062, 15.483], [-2.479, 7.469, 15.434], [-5.396, 7.188, 15.58], [-7.089, 9.608, 15.697], [-5.071, 2.095, 15.781], [2.056, 5.369, 15.834], [-2.163, 2.419, 15.768], [-9.85, 7.611, 18.405], [-8.514, 10.319, 18.516], [0.518, 6.027, 18.448], [-2.406, 5.744, 18.16], [-11.229, 4.93, 18.033], [1.884, 8.627, 18.228], [-1.06, 8.416, 18.38], [-4.006, 8.18, 18.289], [-6.943, 7.872, 18.426], [-0.774, 3.373, 18.327], [-3.731, 3.103, 18.362], [-6.686, 2.82, 18.295], [-5.571, 10.587, 18.253], [-5.318, 5.486, 18.215], [-8.279, 5.258, 17.957]]}, "structure_relaxed_in_r2scan": {"lattice_angstrom": [[4.01, 8.019, 0.0], [-12.029, 4.01, 0.0], [1.346, -4.555, 36.411]], "species": ["Cd", "Cd", "Cd", "Cd", "Cd", "Cd", "Cd", "Cd", "Cd", "Cd", "Cd", "Cd", "Cd", "Cd", "Cd", "Cd", "Cd", "Cd", "Cd", "Cd", "Cd", "Cd", "Cd", "As", "As", "As", "As", "As", "As", "As", "Ga", "Ga", "Ga", "Ga", "Ga", "Ga", "Ga", "As", "As", "As", "As", "As", "As", "As", "Ga", "Ga", "Ga", "Ga", "Ga", "Ga", "Ga", "As", "As", "As", "As", "As", "As", "As", "Ga", "Ga", "Ga", "Ga", "Ga", "Ga", "Ga", "As", "As", "As", "As", "As", "As", "As", "Ga", "Ga", "Ga", "Ga", "Ga", "Ga", "Ga", "As", "As", "As", "As", "As", "As", "As", "Ga", "Ga", "Ga", "Ga", "Ga", "Ga", "Ga", "As", "As", "As", "As", "As", "As", "As", "Ga", "Ga", "Ga", "Ga", "Ga", "Ga", "Ga", "As", "As", "As", "As", "As", "As", "As", "Ga", "Ga", "Ga", "Ga", "Ga", "Ga", "Ga", "As", "As", "As", "As", "As", "As", "As", "Ga", "Ga", "Ga", "Ga", "Ga", "Ga", "Ga", "As", "As", "As", "As", "As", "As", "As", "Cd", "Cd", "Cd", "Cd", "Cd", "Cd", "Cd", "Cd", "Cd", "Cd", "Cd", "Cd", "Cd", "Cd", "Cd", "Cd", "Cd", "Cd", "Cd", "Cd", "Cd", "Cd", "Cd", "Cd", "Cd", "Cd", "Cd", "Cd", "Cd", "Cd", "Cd", "Cd", "Cd", "Cd", "Cd", "Cd", "Cd"], "cartesian_positions_angstrom": [[-8.159, 9.148, -15.722], [-3.644, 6.866, -15.648], [-0.743, 7.134, -15.625], [-7.899, 3.957, -15.603], [-3.37, 1.85, -15.408], [-0.383, 2.102, -15.405], [0.949, 4.794, -15.678], [-5.222, 9.35, -15.437], [-5.019, 4.249, -15.386], [-10.808, 3.708, -15.366], [-2.022, 4.524, -15.313], [-9.5, 6.406, -15.252], [2.181, 7.396, -15.231], [-6.575, 6.675, -15.369], [-2.281, 9.562, -15.066], [0.342, 8.09, -12.972], [-7.936, 7.957, -13.028], [-3.985, 8.052, -13.001], [-0.28, 3.981, -12.964], [3.593, 8.07, -12.863], [-3.42, 3.992, -12.856], [-9.507, 4.0, -12.74], [-6.414, 4.013, -12.679], [0.001, 6.04, -11.429], [-4.008, 10.084, -11.414], [-8.02, 5.945, -11.411], [-8.026, 9.961, -11.404], [-4.03, 6.057, -11.378], [-4.008, 2.001, -11.301], [-0.022, 2.038, -11.286], [1.989, 5.972, -9.989], [-1.992, 6.053, -9.984], [-6.035, 10.015, -9.955], [-6.018, 6.024, -9.928], [-6.028, 2.001, -9.916], [-10.018, 6.02, -9.923], [-2.013, 2.012, -9.876], [-6.02, 8.025, -8.512], [-10.027, 8.02, -8.508], [-2.008, 4.052, -8.515], [2.006, 7.981, -8.524], [-2.006, 8.017, -8.505], [-10.029, 3.999, -8.519], [-6.016, 4.016, -8.506], [-0.009, 4.012, -7.094], [0.012, 8.015, -7.096], [-8.026, 8.024, -7.091], [-4.01, 8.018, -7.093], [4.0, 8.011, -7.098], [-4.001, 4.021, -7.092], [-8.026, 4.008, -7.094], [-0.003, 2.002, -5.678], [0.0, 6.014, -5.67], [-8.021, 6.014, -5.675], [-8.017, 10.024, -5.669], [-4.007, 2.007, -5.679], [-4.014, 6.019, -5.668], [-4.01, 10.024, -5.674], [-6.015, 10.024, -4.253], [-10.024, 6.015, -4.253], [-6.015, 2.005, -4.253], [-6.015, 6.015, -4.253], [2.005, 6.015, -4.253], [-2.005, 2.005, -4.253], [-2.005, 6.015, -4.253], [-10.024, 4.01, -2.835], [2.005, 4.01, -2.835], [-6.015, 4.01, -2.835], [-6.015, 8.019, -2.835], [2.005, 8.019, -2.835], [-2.005, 4.01, -2.835], [-2.005, 8.019, -2.835], [-4.01, 8.019, -1.418], [-8.019, 4.01, -1.418], [0.0, 8.019, -1.418], [-4.01, 4.01, -1.418], [-8.019, 8.019, -1.418], [0.0, 0.0, -1.418], [0.0, 4.01, -1.418], [-4.01, 10.024, 0.0], [-8.019, 6.015, 0.0], [-4.01, 2.005, 0.0], [-4.01, 6.015, 0.0], [-8.019, 10.024, 0.0], [0.0, 2.005, 0.0], [0.0, 6.015, 0.0], [-2.005, 6.015, 1.418], [-6.015, 2.005, 1.418], [2.005, 6.015, 1.418], [-2.005, 2.005, 1.418], [-6.015, 6.015, 1.418], [-6.015, 10.024, 1.418], [-10.024, 6.015, 1.418], [-2.005, 8.019, 2.835], [-6.015, 4.01, 2.835], [2.005, 8.019, 2.835], [-2.005, 4.01, 2.835], [-6.015, 8.019, 2.835], [-10.024, 4.01, 2.835], [2.005, 4.01, 2.835], [0.0, 4.01, 4.253], [0.0, 8.019, 4.253], [-8.019, 8.019, 4.253], [0.0, 0.0, 4.253], [-4.01, 4.01, 4.253], [-4.01, 8.019, 4.253], [-8.019, 4.01, 4.253], [-0.004, 6.013, 5.676], [-4.004, 2.004, 5.675], [-8.026, 10.026, 5.677], [0.001, 2.005, 5.678], [-4.01, 6.015, 5.673], [-4.007, 10.024, 5.67], [-8.015, 6.014, 5.675], [-6.012, 10.028, 7.088], [-2.001, 10.025, 7.093], [-10.02, 6.017, 7.099], [-6.01, 6.013, 7.1], [-2.009, 6.01, 7.101], [1.996, 6.022, 7.106], [-2.002, 1.998, 7.108], [-10.02, 4.007, 8.51], [-6.014, 8.026, 8.51], [-5.995, 4.005, 8.516], [-2.013, 8.02, 8.513], [-10.015, 8.022, 8.522], [-2.002, 4.008, 8.524], [1.984, 8.018, 8.537], [-8.006, 3.999, 9.928], [-4.014, 8.038, 9.943], [-8.015, 12.007, 9.936], [0.01, 4.007, 9.946], [-8.006, 8.032, 9.952], [-0.038, 8.032, 9.974], [-3.998, 3.992, 9.967], [-4.011, 10.031, 11.344], [-7.996, 6.017, 11.325], [-0.029, 1.988, 11.322], [0.02, 6.01, 11.366], [-4.011, 6.021, 11.342], [-7.994, 10.024, 11.379], [-4.048, 2.003, 11.409], [-10.034, 5.949, 12.865], [-1.998, 5.89, 12.92], [2.026, 6.29, 12.954], [-2.003, 1.75, 12.95], [-5.992, 10.34, 12.962], [-6.009, 5.906, 12.942], [-2.058, 10.192, 13.013], [0.441, 7.727, 15.093], [-3.843, 4.679, 14.918], [3.407, 8.004, 15.072], [-8.305, 7.002, 15.041], [-4.102, 9.81, 15.286], [-9.721, 4.216, 15.276], [-6.774, 4.415, 15.335], [0.769, 2.704, 15.422], [-0.86, 5.047, 15.51], [-2.469, 7.461, 15.485], [-5.398, 7.183, 15.6], [-7.082, 9.578, 15.696], [-5.082, 2.081, 15.746], [2.058, 5.331, 15.792], [-2.174, 2.429, 15.722], [-9.862, 7.606, 18.335], [-8.529, 10.328, 18.422], [0.507, 6.045, 18.346], [-2.412, 5.758, 18.14], [-11.238, 4.928, 17.933], [1.875, 8.64, 18.116], [-1.067, 8.434, 18.307], [-4.037, 8.18, 18.262], [-6.959, 7.863, 18.392], [-0.788, 3.381, 18.249], [-3.744, 3.12, 18.278], [-6.707, 2.832, 18.218], [-5.59, 10.588, 18.173], [-5.328, 5.486, 18.097], [-8.291, 5.264, 17.858]]}}, {"contact_face": "(0001)", "contact_strains_percent": [6.3, -0.7], "area_angstrom2": 96.5, "formula": "As55Cd59Ga48", "electron_barrier_eV": 1.01, "hole_barrier_eV": 0.22, "interface_energy_J_per_m2": 0.55, "k_mesh": [4, 4, 1], "largest_force_eV_per_angstrom": 0.077, "relaxation_settled": true, "thickest_mixed_layer_angstrom": 0.0, "contact_atoms": 59, "contact_atoms_over_3.6_angstrom_from_the_semiconductors": 46, "structure_from_the_learned_potential": {"lattice_angstrom": [[4.01, 8.019, 0.0], [-8.019, 8.019, 0.0], [-0.957, 2.308, 38.782]], "species": ["Cd", "Cd", "Cd", "Cd", "Cd", "Cd", "Cd", "Cd", "Cd", "Cd", "Cd", "Cd", "Cd", "Cd", "Cd", "Cd", "Cd", "As", "As", "As", "As", "As", "As", "As", "Ga", "Ga", "Ga", "Ga", "Ga", "Ga", "As", "As", "As", "As", "As", "As", "Ga", "Ga", "Ga", "Ga", "Ga", "Ga", "As", "As", "As", "As", "As", "As", "Ga", "Ga", "Ga", "Ga", "Ga", "Ga", "As", "As", "As", "As", "As", "As", "Ga", "Ga", "Ga", "Ga", "Ga", "Ga", "As", "As", "As", "As", "As", "As", "Ga", "Ga", "Ga", "Ga", "Ga", "Ga", "As", "As", "As", "As", "As", "As", "Ga", "Ga", "Ga", "Ga", "Ga", "Ga", "As", "As", "As", "As", "As", "As", "Ga", "Ga", "Ga", "Ga", "Ga", "Ga", "As", "As", "As", "As", "As", "As", "Ga", "Ga", "Ga", "Ga", "Ga", "Ga", "As", "As", "As", "As", "As", "As", "Cd", "Cd", "Cd", "Cd", "Cd", "Cd", "Cd", "Cd", "Cd", "Cd", "Cd", "Cd", "Cd", "Cd", "Cd", "Cd", "Cd", "Cd", "Cd", "Cd", "Cd", "Cd", "Cd", "Cd", "Cd", "Cd", "Cd", "Cd", "Cd", "Cd", "Cd", "Cd", "Cd", "Cd", "Cd", "Cd", "Cd", "Cd", "Cd", "Cd", "Cd", "Cd"], "cartesian_positions_angstrom": [[-0.221, 3.935, -15.698], [-0.58, 9.471, -15.563], [-2.224, 11.99, -15.61], [-4.804, 6.531, -15.471], [-3.611, 9.419, -15.481], [-3.816, 14.475, -15.404], [1.233, 6.54, -15.312], [-6.567, 9.209, -15.323], [-1.817, 6.699, -15.156], [2.396, 9.322, -15.198], [-5.34, 11.887, -14.953], [-3.003, 3.978, -14.86], [-0.034, 8.11, -13.095], [-3.893, 7.879, -13.043], [4.0, 8.025, -12.975], [0.192, 4.136, -12.918], [-3.218, 11.944, -12.775], [-0.432, 12.014, -12.578], [0.016, 2.047, -11.414], [-4.002, 14.005, -11.402], [-3.986, 9.887, -11.397], [0.014, 6.166, -11.362], [-0.029, 10.014, -11.289], [-4.049, 5.977, -11.259], [-6.006, 10.022, -9.994], [2.024, 6.024, -9.972], [-1.942, 2.038, -9.948], [-1.955, 5.98, -9.924], [-2.072, 9.955, -9.891], [-2.095, 14.069, -9.886], [-6.004, 12.029, -8.546], [2.019, 8.031, -8.534], [-2.029, 12.012, -8.515], [-6.013, 8.052, -8.495], [-1.99, 4.0, -8.488], [-2.009, 7.973, -8.475], [-0.017, 12.022, -7.104], [-4.02, 12.03, -7.096], [0.03, 4.006, -7.098], [0.02, 8.01, -7.098], [4.007, 8.034, -7.092], [-4.019, 8.014, -7.072], [0.002, 2.009, -5.664], [0.008, 6.009, -5.67], [0.001, 10.018, -5.674], [-4.013, 6.001, -5.666], [-4.011, 10.027, -5.665], [-4.012, 14.038, -5.673], [-6.015, 6.015, -4.253], [-6.015, 10.024, -4.253], [2.005, 6.015, -4.253], [-2.005, 2.005, -4.253], [-2.005, 6.015, -4.253], [-2.005, 10.024, -4.253], [-6.015, 8.019, -2.835], [2.005, 4.01, -2.835], [2.005, 8.019, -2.835], [-2.005, 4.01, -2.835], [-2.005, 8.019, -2.835], [-2.005, 12.029, -2.835], [-4.01, 4.01, -1.418], [-4.01, 8.019, -1.418], [-4.01, 12.029, -1.418], [0.0, 0.0, -1.418], [0.0, 4.01, -1.418], [0.0, 8.019, -1.418], [-4.01, 6.015, 0.0], [-4.01, 10.024, 0.0], [-4.01, 14.034, 0.0], [0.0, 2.005, 0.0], [0.0, 6.015, 0.0], [0.0, 10.024, 0.0], [-2.005, 2.005, 1.418], [-2.005, 6.015, 1.418], [-2.005, 10.024, 1.418], [-6.015, 6.015, 1.418], [-6.015, 10.024, 1.418], [2.005, 6.015, 1.418], [-2.005, 4.01, 2.835], [-2.005, 8.019, 2.835], [-2.005, 12.029, 2.835], [-6.015, 8.019, 2.835], [2.005, 4.01, 2.835], [2.005, 8.019, 2.835], [0.0, 0.0, 4.253], [0.0, 4.01, 4.253], [0.0, 8.019, 4.253], [-4.01, 4.01, 4.253], [-4.01, 8.019, 4.253], [-4.01, 12.029, 4.253], [0.002, 2.008, 5.668], [-0.001, 6.011, 5.665], [-0.005, 10.027, 5.666], [-4.014, 6.012, 5.666], [-4.013, 10.026, 5.667], [-4.007, 14.031, 5.664], [-2.008, 2.016, 7.088], [2.008, 6.009, 7.088], [-2.008, 6.012, 7.09], [-6.014, 10.027, 7.102], [-2.01, 10.029, 7.096], [-2.008, 14.039, 7.098], [2.008, 8.021, 8.479], [-2.016, 8.015, 8.493], [-6.015, 8.021, 8.509], [-2.012, 12.034, 8.515], [-6.012, 12.031, 8.519], [-2.008, 4.013, 8.517], [0.003, 8.007, 9.891], [-0.014, 0.012, 9.923], [-4.008, 8.009, 9.944], [0.0, 4.006, 9.954], [-4.02, 4.024, 9.95], [-4.008, 12.034, 9.966], [-0.009, 10.001, 11.3], [-0.006, 6.032, 11.33], [-4.024, 14.062, 11.351], [0.007, 1.995, 11.357], [-4.003, 10.012, 11.364], [-4.028, 6.019, 11.381], [-6.005, 9.767, 12.956], [1.979, 9.896, 12.908], [-1.993, 6.252, 12.941], [-6.051, 6.286, 12.97], [-1.978, 9.844, 12.943], [1.982, 6.144, 12.947], [-4.188, 7.994, 14.983], [0.059, 10.746, 15.112], [-7.201, 8.116, 15.196], [-1.193, 8.012, 15.228], [-4.42, 13.395, 15.263], [0.43, 5.383, 15.344], [1.824, 8.052, 15.283], [-0.875, 2.752, 15.419], [-2.989, 10.735, 15.51], [-5.936, 10.865, 15.603], [-2.561, 5.29, 15.603], [-1.463, 13.302, 15.596], [-4.463, 11.558, 18.148], [-2.825, 8.847, 17.955], [-1.136, 6.264, 18.077], [0.517, 3.596, 18.129], [-5.798, 8.876, 18.001], [-4.179, 6.252, 18.121], [-2.477, 3.513, 18.112], [-0.812, 0.889, 17.979], [-3.183, 14.278, 17.959], [-1.452, 11.525, 18.135], [0.182, 8.922, 17.881], [1.842, 6.268, 18.004], [-4.582, 13.395, 20.593], [-2.864, 10.662, 20.733], [-1.173, 8.083, 20.66], [0.495, 5.338, 20.745], [-5.888, 10.676, 20.742], [-4.144, 8.015, 20.792], [-2.565, 5.339, 20.67], [-0.871, 2.655, 20.749], [-7.218, 8.045, 20.593], [-1.53, 13.422, 20.729], [0.174, 10.686, 20.764], [1.804, 8.001, 20.763]]}, "structure_relaxed_in_r2scan": {"lattice_angstrom": [[4.01, 8.019, 0.0], [-8.019, 8.019, 0.0], [-0.932, 2.276, 38.617]], "species": ["Cd", "Cd", "Cd", "Cd", "Cd", "Cd", "Cd", "Cd", "Cd", "Cd", "Cd", "Cd", "Cd", "Cd", "Cd", "Cd", "Cd", "As", "As", "As", "As", "As", "As", "As", "Ga", "Ga", "Ga", "Ga", "Ga", "Ga", "As", "As", "As", "As", "As", "As", "Ga", "Ga", "Ga", "Ga", "Ga", "Ga", "As", "As", "As", "As", "As", "As", "Ga", "Ga", "Ga", "Ga", "Ga", "Ga", "As", "As", "As", "As", "As", "As", "Ga", "Ga", "Ga", "Ga", "Ga", "Ga", "As", "As", "As", "As", "As", "As", "Ga", "Ga", "Ga", "Ga", "Ga", "Ga", "As", "As", "As", "As", "As", "As", "Ga", "Ga", "Ga", "Ga", "Ga", "Ga", "As", "As", "As", "As", "As", "As", "Ga", "Ga", "Ga", "Ga", "Ga", "Ga", "As", "As", "As", "As", "As", "As", "Ga", "Ga", "Ga", "Ga", "Ga", "Ga", "As", "As", "As", "As", "As", "As", "Cd", "Cd", "Cd", "Cd", "Cd", "Cd", "Cd", "Cd", "Cd", "Cd", "Cd", "Cd", "Cd", "Cd", "Cd", "Cd", "Cd", "Cd", "Cd", "Cd", "Cd", "Cd", "Cd", "Cd", "Cd", "Cd", "Cd", "Cd", "Cd", "Cd", "Cd", "Cd", "Cd", "Cd", "Cd", "Cd", "Cd", "Cd", "Cd", "Cd", "Cd", "Cd"], "cartesian_positions_angstrom": [[-0.227, 3.918, -15.626], [-0.587, 9.461, -15.551], [-2.209, 12.005, -15.54], [-4.835, 6.556, -15.456], [-3.59, 9.429, -15.414], [-3.827, 14.489, -15.391], [1.227, 6.535, -15.314], [-6.57, 9.232, -15.334], [-1.838, 6.713, -15.213], [2.361, 9.335, -15.227], [-5.331, 11.915, -14.968], [-3.028, 3.987, -14.865], [0.023, 8.142, -13.091], [-3.883, 7.842, -13.014], [4.035, 8.024, -12.981], [0.249, 4.129, -12.853], [-3.21, 11.934, -12.762], [-0.429, 12.007, -12.562], [0.015, 2.024, -11.397], [-4.017, 14.002, -11.408], [-3.991, 9.878, -11.395], [0.009, 6.192, -11.363], [-0.028, 10.024, -11.267], [-4.056, 5.955, -11.236], [-6.001, 10.005, -9.985], [2.019, 6.03, -9.971], [-1.944, 2.029, -9.939], [-1.957, 5.986, -9.923], [-2.077, 9.948, -9.889], [-2.108, 14.072, -9.888], [-6.008, 12.026, -8.554], [2.022, 8.027, -8.527], [-2.03, 12.012, -8.522], [-6.018, 8.048, -8.485], [-1.986, 4.002, -8.494], [-2.009, 7.97, -8.466], [-0.018, 12.023, -7.107], [-4.02, 12.027, -7.099], [0.028, 4.005, -7.099], [0.021, 8.009, -7.093], [4.005, 8.031, -7.082], [-4.019, 8.01, -7.068], [0.002, 2.012, -5.664], [0.009, 6.007, -5.672], [0.001, 10.021, -5.678], [-4.014, 6.0, -5.668], [-4.013, 10.026, -5.668], [-4.013, 14.032, -5.674], [-6.015, 6.015, -4.253], [-6.015, 10.024, -4.253], [2.005, 6.015, -4.253], [-2.005, 2.005, -4.253], [-2.005, 6.015, -4.253], [-2.005, 10.024, -4.253], [-6.015, 8.019, -2.835], [2.005, 4.01, -2.835], [2.005, 8.019, -2.835], [-2.005, 4.01, -2.835], [-2.005, 8.019, -2.835], [-2.005, 12.029, -2.835], [-4.01, 4.01, -1.418], [-4.01, 8.019, -1.418], [-4.01, 12.029, -1.418], [0.0, 0.0, -1.418], [0.0, 4.01, -1.418], [0.0, 8.019, -1.418], [-4.01, 6.015, 0.0], [-4.01, 10.024, 0.0], [-4.01, 14.034, 0.0], [0.0, 2.005, 0.0], [0.0, 6.015, 0.0], [0.0, 10.024, 0.0], [-2.005, 2.005, 1.418], [-2.005, 6.015, 1.418], [-2.005, 10.024, 1.418], [-6.015, 6.015, 1.418], [-6.015, 10.024, 1.418], [2.005, 6.015, 1.418], [-2.005, 4.01, 2.835], [-2.005, 8.019, 2.835], [-2.005, 12.029, 2.835], [-6.015, 8.019, 2.835], [2.005, 4.01, 2.835], [2.005, 8.019, 2.835], [0.0, 0.0, 4.253], [0.0, 4.01, 4.253], [0.0, 8.019, 4.253], [-4.01, 4.01, 4.253], [-4.01, 8.019, 4.253], [-4.01, 12.029, 4.253], [0.002, 2.009, 5.673], [-0.002, 6.012, 5.673], [-0.005, 10.028, 5.672], [-4.014, 6.012, 5.675], [-4.012, 10.027, 5.674], [-4.008, 14.032, 5.672], [-2.008, 2.019, 7.087], [2.006, 6.006, 7.089], [-2.008, 6.011, 7.094], [-6.014, 10.026, 7.101], [-2.01, 10.031, 7.098], [-2.009, 14.038, 7.101], [2.004, 8.024, 8.478], [-2.014, 8.02, 8.5], [-6.016, 8.023, 8.517], [-2.014, 12.034, 8.528], [-6.01, 12.03, 8.526], [-2.01, 4.013, 8.526], [0.006, 8.016, 9.899], [-0.024, 0.015, 9.924], [-4.005, 8.017, 9.949], [0.002, 4.006, 9.956], [-4.02, 4.022, 9.964], [-4.012, 12.027, 9.98], [-0.009, 10.006, 11.317], [-0.009, 6.035, 11.321], [-4.028, 14.06, 11.35], [0.009, 1.997, 11.352], [-4.012, 10.014, 11.377], [-4.032, 6.023, 11.378], [-6.022, 9.661, 12.991], [1.986, 9.937, 12.956], [-1.99, 6.305, 12.961], [-6.058, 6.366, 12.994], [-1.98, 9.867, 13.0], [1.974, 6.154, 12.974], [-4.159, 7.965, 14.944], [0.086, 10.707, 15.222], [-7.187, 8.101, 15.275], [-1.185, 8.01, 15.276], [-4.429, 13.362, 15.279], [0.462, 5.373, 15.385], [1.833, 8.055, 15.315], [-0.871, 2.764, 15.464], [-2.968, 10.706, 15.572], [-5.934, 10.844, 15.619], [-2.55, 5.271, 15.599], [-1.47, 13.261, 15.569], [-4.473, 11.578, 18.117], [-2.817, 8.856, 17.975], [-1.129, 6.249, 18.031], [0.502, 3.606, 18.101], [-5.797, 8.883, 17.972], [-4.173, 6.28, 18.031], [-2.487, 3.53, 18.09], [-0.809, 0.892, 17.958], [-3.176, 14.28, 17.916], [-1.456, 11.556, 18.108], [0.188, 8.922, 17.906], [1.852, 6.266, 17.997], [-4.566, 13.384, 20.542], [-2.876, 10.651, 20.629], [-1.162, 8.049, 20.604], [0.508, 5.336, 20.658], [-5.89, 10.686, 20.657], [-4.144, 7.992, 20.697], [-2.568, 5.347, 20.58], [-0.895, 2.67, 20.662], [-7.211, 8.038, 20.524], [-1.519, 13.426, 20.647], [0.15, 10.693, 20.652], [1.812, 7.998, 20.653]]}}, {"contact_face": "(0001)", "contact_strains_percent": [4.6, -6.8], "area_angstrom2": 96.5, "formula": "As53Cd63Ga48", "electron_barrier_eV": 1.01, "hole_barrier_eV": 0.21, "interface_energy_J_per_m2": 0.59, "rough_electron_barriers_at_the_semiconductors_upper_and_lower_faces_from_the_field_in_its_middle_eV": [1.06, 0.96], "k_mesh": [4, 2, 1], "largest_force_eV_per_angstrom": 0.063, "relaxation_settled": true, "thickest_mixed_layer_angstrom": 0.6, "contact_atoms": 63, "contact_atoms_over_3.6_angstrom_from_the_semiconductors": 48, "structure_from_the_learned_potential": {"lattice_angstrom": [[-8.019, 0.0, 0.0], [-4.01, -12.029, 0.0], [0.302, -4.916, 39.137]], "species": ["Cd", "Cd", "Cd", "Cd", "Cd", "Cd", "Cd", "Cd", "Cd", "Cd", "Cd", "Cd", "Cd", "Cd", "Cd", "Cd", "Cd", "Cd", "As", "Cd", "As", "As", "As", "As", "Ga", "Ga", "Ga", "Ga", "Ga", "Ga", "As", "As", "As", "As", "As", "As", "Ga", "Ga", "Ga", "Ga", "Ga", "Ga", "As", "As", "As", "As", "As", "As", "Ga", "Ga", "Ga", "Ga", "Ga", "Ga", "As", "As", "As", "As", "As", "As", "Ga", "Ga", "Ga", "Ga", "Ga", "Ga", "As", "As", "As", "As", "As", "As", "Ga", "Ga", "Ga", "Ga", "Ga", "Ga", "As", "As", "As", "As", "As", "As", "Ga", "Ga", "Ga", "Ga", "Ga", "Ga", "As", "As", "As", "As", "As", "As", "Ga", "Ga", "Ga", "Ga", "Ga", "Ga", "As", "As", "As", "As", "As", "As", "Ga", "Ga", "Ga", "Ga", "Ga", "Ga", "As", "As", "As", "As", "As", "As", "Cd", "Cd", "Cd", "Cd", "Cd", "Cd", "Cd", "Cd", "Cd", "Cd", "Cd", "Cd", "Cd", "Cd", "Cd", "Cd", "Cd", "Cd", "Cd", "Cd", "Cd", "Cd", "Cd", "Cd", "Cd", "Cd", "Cd", "Cd", "Cd", "Cd", "Cd", "Cd", "Cd", "Cd", "Cd", "Cd", "Cd", "Cd", "Cd", "Cd", "Cd", "Cd", "Cd", "Cd"], "cartesian_positions_angstrom": [[-4.813, -8.765, -15.733], [-7.188, -3.963, -15.627], [-7.634, -9.608, -15.405], [-4.474, -3.087, -15.595], [-7.367, -6.776, -15.513], [-4.067, -0.33, -15.283], [-10.113, -7.693, -14.923], [-6.898, -1.196, -14.951], [-1.715, -2.104, -15.04], [-1.901, -4.922, -15.12], [-4.658, -5.943, -15.013], [-5.271, -11.377, -14.597], [-10.407, -10.466, -14.521], [-7.484, -8.061, -12.844], [-8.169, -3.75, -12.84], [-3.874, -3.943, -12.827], [-3.839, -8.38, -12.618], [-8.439, -11.37, -12.335], [-5.926, -10.108, -12.128], [-11.348, -11.128, -11.59], [-7.994, -5.966, -11.434], [-4.009, -1.786, -11.391], [-3.981, -6.112, -11.367], [-7.961, -1.655, -11.306], [-6.015, -6.002, -9.968], [-9.982, -6.034, -9.967], [-1.999, -1.906, -9.952], [-5.972, -2.021, -9.905], [-9.335, -10.107, -9.819], [-6.74, -10.052, -9.775], [-1.981, -3.988, -8.579], [-9.997, -8.062, -8.57], [-6.069, -8.018, -8.549], [-5.989, -4.026, -8.516], [-5.988, -0.021, -8.45], [-6.061, -12.009, -8.45], [-4.019, -8.062, -7.163], [-8.016, -3.993, -7.123], [-3.973, -4.034, -7.124], [-8.032, -7.982, -7.078], [-4.016, -11.988, -7.088], [-4.013, -0.04, -7.0], [-8.026, -5.984, -5.664], [-8.02, -1.993, -5.686], [-4.002, -6.047, -5.706], [-4.006, -2.06, -5.644], [-8.021, -10.011, -5.658], [-4.009, -10.008, -5.665], [-6.015, -10.024, -4.253], [-6.015, -6.015, -4.253], [-10.024, -10.024, -4.253], [-10.024, -6.015, -4.253], [-2.005, -2.005, -4.253], [-6.015, -2.005, -4.253], [-6.015, -8.019, -2.835], [-6.015, -4.01, -2.835], [-10.024, -8.019, -2.835], [-2.005, -4.01, -2.835], [-2.005, 0.0, -2.835], [-6.015, 0.0, -2.835], [-4.01, -12.029, -1.418], [-4.01, -8.019, -1.418], [-8.019, -12.029, -1.418], [-8.019, -8.019, -1.418], [-8.019, -4.01, -1.418], [-4.01, -4.01, -1.418], [-4.01, -10.024, 0.0], [-4.01, -6.015, 0.0], [-8.019, -10.024, 0.0], [-8.019, -6.015, 0.0], [-8.019, -2.005, 0.0], [-4.01, -2.005, 0.0], [-6.015, -2.005, 1.418], [-10.024, -10.024, 1.418], [-2.005, -2.005, 1.418], [-6.015, -10.024, 1.418], [-6.015, -6.015, 1.418], [-2.005, -6.015, 1.418], [-10.024, -12.029, 2.835], [-10.024, -8.019, 2.835], [-6.015, -12.029, 2.835], [-6.015, -8.019, 2.835], [-6.015, -4.01, 2.835], [-2.005, -4.01, 2.835], [-4.01, -4.01, 4.253], [-8.019, -12.029, 4.253], [-8.019, -4.01, 4.253], [-4.01, -12.029, 4.253], [-4.01, -8.019, 4.253], [-8.019, -8.019, 4.253], [-4.011, -2.006, 5.666], [-8.02, -10.025, 5.667], [-8.021, -2.006, 5.666], [-4.012, -10.025, 5.668], [-4.01, -6.014, 5.668], [-8.021, -6.014, 5.668], [-2.006, -2.003, 7.094], [-6.017, -10.024, 7.097], [-6.016, -6.012, 7.096], [-10.025, -10.024, 7.094], [-10.026, -6.009, 7.097], [-6.016, -2.003, 7.092], [-6.015, -4.006, 8.508], [-2.004, -4.004, 8.512], [-2.012, -0.002, 8.509], [-10.027, -8.019, 8.506], [-6.017, -8.018, 8.508], [-10.029, -12.031, 8.506], [-4.012, -3.998, 9.94], [-8.024, -8.015, 9.936], [-8.017, -3.998, 9.942], [-4.018, -0.004, 9.941], [-4.015, -12.032, 9.936], [-4.012, -8.018, 9.937], [-8.014, -6.009, 11.345], [-4.004, -6.008, 11.339], [-8.032, -10.024, 11.343], [-8.021, -1.999, 11.361], [-4.014, -2.0, 11.367], [-4.024, -10.027, 11.342], [-6.007, -6.028, 12.953], [-10.032, -10.04, 12.956], [-6.032, -10.054, 12.955], [-2.008, -1.998, 12.983], [-6.017, -1.994, 12.991], [-10.02, -5.993, 12.954], [-6.561, -7.981, 15.164], [-5.47, -4.064, 15.244], [-9.478, -8.072, 15.17], [-3.961, -6.544, 15.146], [-4.052, -9.48, 15.113], [-10.585, -11.986, 15.266], [-7.971, -2.593, 15.191], [-4.066, -1.444, 15.25], [-1.449, -0.057, 15.218], [-2.578, -3.95, 15.228], [-8.087, -5.501, 15.181], [-7.96, -10.56, 15.225], [-9.595, -9.87, 17.865], [-6.85, -8.959, 18.146], [-4.07, -8.013, 17.88], [-9.323, -7.074, 18.243], [-5.825, -0.624, 18.326], [-7.08, -11.75, 17.979], [-4.323, -10.784, 18.006], [-6.196, -3.403, 18.276], [-3.43, -2.487, 18.126], [-8.61, -1.527, 17.947], [-6.551, -6.168, 17.854], [-3.776, -5.242, 18.058], [-8.994, -4.308, 17.916], [-3.484, -9.537, 20.936], [-8.778, -8.584, 20.958], [-6.006, -7.63, 20.818], [-3.219, -6.736, 20.86], [-7.852, -0.273, 20.823], [-9.09, -11.372, 21.115], [-6.259, -10.455, 20.858], [-8.148, -3.085, 20.689], [-5.482, -2.119, 21.526], [-2.672, -1.193, 20.814], [-8.476, -5.796, 21.272], [-5.703, -4.876, 21.103], [-2.911, -3.966, 20.968]]}, "structure_relaxed_in_r2scan": {"lattice_angstrom": [[-8.019, 0.0, 0.0], [-4.01, -12.029, 0.0], [0.691, -4.837, 39.476]], "species": ["Cd", "Cd", "Cd", "Cd", "Cd", "Cd", "Cd", "Cd", "Cd", "Cd", "Cd", "Cd", "Cd", "Cd", "Cd", "Cd", "Cd", "Cd", "As", "Cd", "As", "As", "As", "As", "Ga", "Ga", "Ga", "Ga", "Ga", "Ga", "As", "As", "As", "As", "As", "As", "Ga", "Ga", "Ga", "Ga", "Ga", "Ga", "As", "As", "As", "As", "As", "As", "Ga", "Ga", "Ga", "Ga", "Ga", "Ga", "As", "As", "As", "As", "As", "As", "Ga", "Ga", "Ga", "Ga", "Ga", "Ga", "As", "As", "As", "As", "As", "As", "Ga", "Ga", "Ga", "Ga", "Ga", "Ga", "As", "As", "As", "As", "As", "As", "Ga", "Ga", "Ga", "Ga", "Ga", "Ga", "As", "As", "As", "As", "As", "As", "Ga", "Ga", "Ga", "Ga", "Ga", "Ga", "As", "As", "As", "As", "As", "As", "Ga", "Ga", "Ga", "Ga", "Ga", "Ga", "As", "As", "As", "As", "As", "As", "Cd", "Cd", "Cd", "Cd", "Cd", "Cd", "Cd", "Cd", "Cd", "Cd", "Cd", "Cd", "Cd", "Cd", "Cd", "Cd", "Cd", "Cd", "Cd", "Cd", "Cd", "Cd", "Cd", "Cd", "Cd", "Cd", "Cd", "Cd", "Cd", "Cd", "Cd", "Cd", "Cd", "Cd", "Cd", "Cd", "Cd", "Cd", "Cd", "Cd", "Cd", "Cd", "Cd", "Cd"], "cartesian_positions_angstrom": [[-4.773, -8.802, -15.857], [-7.267, -3.907, -15.72], [-7.64, -9.635, -15.46], [-4.533, -3.131, -15.51], [-7.325, -6.769, -15.574], [-4.144, -0.369, -15.213], [-10.028, -7.761, -14.903], [-6.941, -1.328, -14.346], [-1.748, -2.133, -15.044], [-1.918, -4.986, -15.086], [-4.652, -6.032, -14.828], [-5.301, -11.423, -14.603], [-10.44, -10.549, -14.537], [-7.53, -8.057, -12.869], [-8.201, -3.797, -12.857], [-3.693, -3.922, -12.817], [-3.82, -8.314, -12.69], [-8.384, -11.382, -12.276], [-5.868, -10.052, -12.176], [-11.334, -11.087, -11.533], [-7.994, -5.976, -11.404], [-4.005, -1.801, -11.349], [-3.987, -6.083, -11.347], [-7.93, -1.66, -11.312], [-6.014, -5.998, -9.956], [-9.986, -6.028, -9.953], [-1.988, -1.892, -9.947], [-5.965, -2.013, -9.882], [-9.341, -10.09, -9.841], [-6.764, -10.025, -9.822], [-1.973, -3.974, -8.577], [-10.002, -8.06, -8.564], [-6.06, -8.021, -8.551], [-5.989, -4.022, -8.507], [-5.971, -0.012, -8.435], [-6.033, -11.973, -8.476], [-4.016, -8.058, -7.157], [-8.015, -3.989, -7.112], [-3.968, -4.026, -7.118], [-8.028, -7.977, -7.079], [-4.002, -11.984, -7.088], [-3.986, -0.032, -7.009], [-8.025, -5.983, -5.668], [-8.022, -1.986, -5.688], [-4.002, -6.041, -5.71], [-4.002, -2.05, -5.651], [-8.018, -10.006, -5.664], [-4.01, -10.005, -5.666], [-6.015, -10.024, -4.253], [-6.015, -6.015, -4.253], [-10.024, -10.024, -4.253], [-10.024, -6.015, -4.253], [-2.005, -2.005, -4.253], [-6.015, -2.005, -4.253], [-6.015, -8.019, -2.835], [-6.015, -4.01, -2.835], [-10.024, -8.019, -2.835], [-2.005, -4.01, -2.835], [-2.005, 0.0, -2.835], [-6.015, 0.0, -2.835], [-4.01, -12.029, -1.418], [-4.01, -8.019, -1.418], [-8.019, -12.029, -1.418], [-8.019, -8.019, -1.418], [-8.019, -4.01, -1.418], [-4.01, -4.01, -1.418], [-4.01, -10.024, 0.0], [-4.01, -6.015, 0.0], [-8.019, -10.024, 0.0], [-8.019, -6.015, 0.0], [-8.019, -2.005, 0.0], [-4.01, -2.005, 0.0], [-6.015, -2.005, 1.418], [-10.024, -10.024, 1.418], [-2.005, -2.005, 1.418], [-6.015, -10.024, 1.418], [-6.015, -6.015, 1.418], [-2.005, -6.015, 1.418], [-10.024, -12.029, 2.835], [-10.024, -8.019, 2.835], [-6.015, -12.029, 2.835], [-6.015, -8.019, 2.835], [-6.015, -4.01, 2.835], [-2.005, -4.01, 2.835], [-4.01, -4.01, 4.253], [-8.019, -12.029, 4.253], [-8.019, -4.01, 4.253], [-4.01, -12.029, 4.253], [-4.01, -8.019, 4.253], [-8.019, -8.019, 4.253], [-4.01, -2.004, 5.667], [-8.02, -10.025, 5.666], [-8.019, -2.007, 5.668], [-4.012, -10.026, 5.666], [-4.01, -6.015, 5.664], [-8.021, -6.014, 5.67], [-2.006, -2.012, 7.086], [-6.016, -10.029, 7.086], [-6.012, -6.017, 7.084], [-10.026, -10.033, 7.083], [-10.029, -6.014, 7.086], [-6.014, -2.008, 7.087], [-6.0, -4.014, 8.496], [-2.01, -4.014, 8.504], [-2.01, -0.006, 8.496], [-10.031, -8.027, 8.488], [-6.014, -8.022, 8.495], [-10.032, -12.033, 8.501], [-4.011, -4.013, 9.946], [-8.028, -8.021, 9.904], [-8.009, -4.013, 9.902], [-4.015, -0.021, 9.919], [-4.019, -12.046, 9.924], [-4.008, -8.025, 9.92], [-8.006, -6.02, 11.29], [-3.987, -6.032, 11.334], [-8.025, -10.033, 11.289], [-8.038, -2.022, 11.307], [-4.003, -2.004, 11.35], [-4.052, -10.027, 11.318], [-6.019, -6.009, 12.886], [-10.026, -10.11, 12.847], [-6.062, -10.078, 12.914], [-1.992, -1.971, 12.946], [-6.039, -1.977, 12.899], [-9.984, -5.85, 12.895], [-6.561, -8.005, 15.148], [-5.427, -4.028, 15.041], [-9.448, -8.036, 15.048], [-3.976, -6.563, 15.017], [-4.016, -9.435, 14.916], [-10.588, -11.991, 15.137], [-7.969, -2.584, 15.078], [-4.047, -1.439, 15.11], [-1.453, -0.042, 15.134], [-2.545, -3.976, 15.194], [-8.021, -5.462, 15.084], [-7.991, -10.57, 15.12], [-9.5, -9.84, 17.839], [-6.76, -8.971, 18.27], [-3.981, -8.031, 18.04], [-9.274, -7.122, 18.721], [-5.791, -0.606, 18.47], [-7.016, -11.756, 18.024], [-4.228, -10.806, 17.72], [-6.19, -3.426, 18.251], [-3.402, -2.496, 18.141], [-8.575, -1.57, 17.959], [-6.579, -6.202, 17.759], [-3.761, -5.257, 17.953], [-8.986, -4.38, 17.892], [-3.623, -9.516, 21.35], [-8.871, -8.56, 21.489], [-6.082, -7.595, 20.902], [-3.292, -6.695, 21.176], [-7.942, -0.208, 20.752], [-9.206, -11.371, 21.297], [-6.408, -10.401, 21.03], [-8.173, -3.057, 20.748], [-5.508, -2.15, 21.92], [-2.763, -1.159, 20.985], [-8.481, -5.744, 21.515], [-5.715, -4.83, 21.037], [-2.935, -3.928, 21.254]]}}], "notes_on_the_results": {"notes": ["in cells 1, 2, 3 and 4 the two interfaces together are rich in the semiconductor's anions, as the search could choose among a face's endings and add atoms; a real contact with fewer to draw on could have another barrier", "the chemical potentials given are in the middle of the range that the two crystals allow; the search could add or remove atoms at those, as if from a reservoir, and the interface energy includes what that gained; had the two crystals been their only source, with pure elements left over, the same cells would give about 0.8 J/m², or less if those elements reacted in turn", "the calculated gap is 0.2 to 0.4 eV narrower than the measured one"]}, "run_times": ["structure search with the learned potential PET-MAD, 4 runs (108 to 179 atoms): 415 to 947 s each on 16 vCPUs (AMD EPYC, Intel Xeon).", "r²SCAN relaxation in our DFT code, 3 runs (108 to 164 atoms): 215 to 717 s each on 16 vCPUs (AMD EPYC).", "r²SCAN single point in our DFT code (108 atoms): 824 s on 16 vCPUs (AMD EPYC).", "r²SCAN relaxation in our DFT code (179 atoms): 497 s on 60 vCPUs (AMD EPYC).", "r²SCAN single point in our DFT code, 3 runs (162 to 179 atoms): 192 to 511 s each on 60 vCPUs (AMD EPYC)."]}